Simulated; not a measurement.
{"formula": "Th3Ir2Ge4", "space_group": "C2/m", "property": "optical response and colour of a metal", "method": {"name": "r²SCAN", "program": "dft", "known_error": "In our tests on 21 metals, its reflectance near 633 nm missed the measured one by 4 percentage points in the median, but by 19 to 28 in copper, TiN and AuAl₂, and in an earlier test by 38 in VN."}, "notes": ["The spectrum is that of independent particles, without local fields or spin–orbit coupling. The free electrons' damping isn't calculated, but taken as 0.1 eV. The transitions between bands are smeared by 0.1 eV, and their lifetimes, which would smooth peaks and dips, are left out.", "A reflectance is a flat surface's at normal incidence, and the colour is that of its mirror reflection in daylight. They and ε are means over polarisations. The film is free-standing and has that mean ε, and the sunlight is AM1.5G. The sphere is far smaller than the wavelength, and a value for a range is a mean over photon energy.", "The lowest plasmon is taken as the first energy at which ε₁ rises through zero with an ε₂ under 2, or under 5 if that zero is sharp. The strongest peak of energy loss can lie far higher. Over 8 eV ε₁ often grazes zero, so the plasmon can be many eV wide, and another zero could have counted. Its energy hasn't been tested against measurement."], "structure": {"cell": {"a": 11.129, "b": 4.331, "c": 8.364, "beta": 102.69}, "sites": [["Th", "2a", 0, 0, 0], ["Th", "4i", 0.3291, 0, 0.3455], ["Ir", "4i", 0.3846, 0, 0.7089], ["Ge", "4i", 0.0404, 0, 0.3713], ["Ge", "4i", 0.2847, 0, 0.9425]], "relaxed_in": "r²SCAN", "starting_structure": "a calculated one from the Alexandria database"}, "values": {"unscreened_plasma_energy_of_free_electrons_eV": 2.38, "least_unscreened_plasma_energy_over_polarisations_eV": 2.14, "polarisation_of_plasmon_and_onset": "in the direction in which the crystal conducts best", "lowest_plasmon_eV": 15.28, "interband_onset_eV": null, "reflectance_percent": {"450 nm": 47, "550 nm": 46, "633 nm": 47, "650 nm": 48}, "permittivity_at_633_nm": {"ε1": 5.7, "ε2": 17}, "interband_ε2": {"0.5 eV": 45, "0.75 eV": 43, "1 eV": 36, "1.25 eV": 23, "1.5 eV": 20, "2 eV": 17, "3 eV": 16, "5 eV": 12}, "colour_CIELAB": {"L*": 74, "a*": 1, "b*": -1, "C*": 1}, "sunlight_absorbed_by_an_opaque_piece_percent": 49, "daylight_through_a_10_nm_film_percent": 26, "width_of_hyperbolic_range_eV": 0.0, "absorption_of_a_small_sphere_in_water_um2_per_um3": {"400 to 700 nm": 12, "700 to 1350 nm": 5.5}, "mean_interband_ε2_from_800_to_2500_nm": 33}, "ground_state": {"method": "r²SCAN", "program": "dft", "energy_above_hull_meV_per_atom": 0, "magnetic_order": "none"}, "notes_on_the_results": {"notes": ["The free electrons' plasma energy is 2.38 eV (2.5 along b, 2.4 at 42° from c and 2.1 at 30° from a). The plasmon is given for light polarised in the direction in which the crystal conducts best. That polarisation's ε₁ first rises through zero at 0.50 eV, but with an ε₂ of 56 that is too damped to count as a plasmon. The lowest zero that is sharp, or has little loss, is the plasmon at 15.28 eV.", "Up to 8 eV, the mean ε₂ of the transitions between bands has a local peak of 14 at 4.6 eV. For light polarised in the direction in which the crystal conducts best, the ε₂ of the transitions between bands is already over 1 at 0.3 eV, the lowest energy that is looked at, so no onset is given. A clear window, in which it stays under 1 just above the plasmon, is looked for only where the plasmon lies under 5 eV.", "At 633 nm, depending on the polarisation, the reflectance runs from 44 to 49%, a contrast of 4 points by the unrounded values.", "The absorption of a small sphere of it in water has no strong, clear peak between 0.5 and 5 eV, but rises to 39 μm² per μm³ by 5 eV. The sphere's plasmon needs ε₁ near −3.5 and a small ε₂.", "From 4.63 eV to 5.44 eV, ε₁ is negative for one polarisation and positive for another, and that is the widest of several such stretches. But to count as hyperbolic it has to be larger in size than ε₂ in both, and no such range is 0.05 eV wide. Within that stretch it comes nearest at 4.88 eV, where ε is −2.2 + 13i at 38° from c and 2.9 + 12i at 51° from a."]}, "run_times": {"this_property": ["r²SCAN single point with independent-particle optics (9 atoms, 300 k-points, 150-point k-mesh for the optics, 166 bands, k·p interpolation between the k-points): 3.0 min on 4 vCPUs (Intel Xeon)."]}}